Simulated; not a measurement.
{"formula": "GeO2", "space_group": "P3_121", "property": "a dopant's or impurity's charge states, levels and formation energy", "of": {"defect": "Nb on Ge's site"}, "series": ["Guests on Ge's site in GeO2 (P3_121)", "Nb on Ge's site in different crystals"], "results": {"r²SCAN": {"method": {"name": "r²SCAN supercell at one k-point, searched from several starting structures in PBEsol, corrected for its size, and set against HSE06's band edges, with the energies of the states that are stable or nearly so from a larger supercell of 162 atoms", "program": "VASP 6.6.1 for the supercells and the alignment of the band edges, and our DFT code for the host's permittivities, gap in HSE06 and competing phases, with our own scripts for the search, the relaxations and the size correction", "known_error": "As it's run here, against 33 measured levels of 4d and 5d metals on a site (21 in Si or Ge), this method was 0.18 eV off on average, or 14% of the gap (35% at worst), and mostly too high, where guessing mid-gap is 26% off. Any that it didn't find in the gap (5) count as at its edge. That passed our mark. As it's run here, 16 levels of single donors were 0.12 eV from measured ones on average, or 39% of their mean depth. It gave no value for 4 more, which may be the harder ones. The tests of the method as it's run here weren't blind: the calculation, and our rules for which values count, were refined after results on those cases had been seen, though nothing was fitted to them. With earlier builds and no larger supercell, a blind test missed our pass mark on 20 donors, whose depths were 0.15 eV from measured ones on average (75% of the mean depth). Formation energies were checked only for 8 interstitial 3d metals in Si, and were 0.43 eV (16%) from measured ones on average, and mostly too low.", "formation_energies": "They are VASP's, all raised by 0.17 eV, which is our DFT code's difference from it on single points at a charge of +1, each with its own elements. That is because VASP's PAW files here are lighter."}, "values": {"host_band_gap_in_HSE06_eV": 5.49, "stable_charges": [1, 0, -1], "transition_levels": [{"charges": "+1/0", "rests_on": "the carrier's orbital in the distorted cell without it, which avoids self-interaction", "above_valence_band_eV": 4.6, "below_conduction_band_eV": 0.88, "kind": "electron localised at the defect"}, {"charges": "0/-1", "above_valence_band_eV": null, "below_conduction_band_eV": null}], "formation_energy_with_fermi_level_at_valence_band_top_eV": {"+1": -3.09, "0": 1.51, "-1": 6.59}, "formation_energy_with_fermi_level_in_mid_gap_eV": -0.35, "growth_for_these_energies": {"favours_the_defect": "most", "chemical_potentials_from_elements_at_0_K_eV": {"Nb": -3.51, "Ge": 0.0}, "in_equilibrium_with": ["elemental Ge", "solid Nb₂O₅ from the Materials Project"]}, "unpaired_electrons": {"+1": 0, "0": 1, "-1": 0}, "capture_of_a_carrier": {"charge_before": 0, "captures": "hole", "zero_phonon_line_eV": 4.6, "relaxation_energy_eV": 1.07, "mean_phonon_energy_meV": 88, "huang_rhys_factor": 12.2, "classical_barrier_to_nonradiative_capture_eV": 2.91, "emission_peak_if_radiative_eV": 3.53, "emission_width_at_300_K_eV": 0.75}}, "bader_charges": {"method": "Bader's partition of r²SCAN's density in our DFT code, on VASP's structures and spins, in units of e. They are usually much smaller than formal charges.", "by_the_cell's_charge": {"+1": {"guest": 2.83, "atom_that_it_replaces": 2.53, "nearest_neighbours": [{"element": "O", "count": 4, "mean_charge": -1.17, "in_the_perfect_crystal": -1.27}]}, "−1": {"guest": 2.79, "atom_that_it_replaces": 2.53, "nearest_neighbours": [{"element": "O", "count": 5, "mean_charge": -1.2, "in_the_perfect_crystal": -1.27}]}}}, "second_code": {"method": "Our DFT code repeated the stable states in r²SCAN as single points on VASP's structures and spins, with its own PAW files and its own energies of the elements. It then searched each for a lower electronic state, with the spin free and the atoms held. The structures, the band edges, any change in a larger supercell and any hydrogen-like estimate are taken from the first calculation, so those aren't checked. For a localised carrier only the closed shell at its structure was repeated, since its energy is taken from that.", "levels_above_valence_band": {"(+1/0)": {"VASP_eV": 4.6, "dft_eV": 4.59, "difference_as_percent_of_the_gap": -0.3}}, "formation_energy_from_the_elements_in_mid_gap": {"VASP_eV": -4.02, "dft_eV": -3.86, "difference_as_percent": 4.2}, "search_by_charge": {"+1": "It found no state more than 0.05 eV lower.", "−1": "It found no state more than 0.05 eV lower."}}}, "HSE06": {"method": {"name": "HSE06 supercell at one k-point, with the atoms relaxed from where r²SCAN left them after a search in PBEsol, and also from where the other hybrid did, and corrected for its size, with r²SCAN's changes of energy in a larger supercell of 162 atoms", "program": "Our DFT code, after the semilocal runs in VASP 6.6.1, with our own scripts for the search, the relaxations and the size correction", "known_error": "As it's run here, against 33 measured levels of 4d and 5d metals on a site (21 in Si or Ge), this method was 0.12 eV off on average, or 10% of the gap (32% at worst), and mostly too high, where guessing mid-gap is 26% off. Any that it didn't find in the gap (6) count as at its edge. That passed our mark. As it's run here, 19 levels of single donors were 0.10 eV from measured ones on average, or 32% of their mean depth. It gave no value for 1 more, which may be the harder ones. The tests of the method as it's run here weren't blind: the calculation, and our rules for which values count, were refined after results on those cases had been seen, though nothing was fitted to them. With an earlier build of VASP, no larger supercell and the atoms held, a blind test missed our pass mark on 20 donors, whose depths were 0.13 eV from measured ones on average (59% of the mean depth)."}, "values": {"host_band_gap_eV": 5.59, "stable_charges": [1, -1], "further_charges_may_be_stable": true, "transition_levels": [{"charges": "+1/-1", "above_valence_band_eV": 5.05, "below_conduction_band_eV": 0.53}]}}, "DD-RSH-CAM": {"method": {"name": "DD-RSH-CAM supercell at one k-point, with the atoms relaxed from where r²SCAN left them after a search in PBEsol, and also from where the other hybrid did, and corrected for its size, with r²SCAN's changes of energy in a larger supercell of 162 atoms", "program": "Our DFT code, after the semilocal runs in VASP 6.6.1, with our own scripts for the search, the relaxations and the size correction", "known_error": "As it's run here, against 31 measured levels of 4d and 5d metals on a site (21 in Si or Ge), this method was 0.17 eV off on average, or 13% of the gap (32% at worst), and mostly too high, where guessing mid-gap is 25% off. Any that it didn't find in the gap (6) count as at its edge. That passed our mark. It gave no value for 2 more. As it's run here, 20 levels of single donors were 0.15 eV from measured ones on average, or 50% of their mean depth, and mostly too deep. The tests of the method as it's run here weren't blind: the calculation, and our rules for which values count, were refined after results on those cases had been seen, though nothing was fitted to them. With an earlier build of VASP, no larger supercell and the atoms held, a blind test missed our pass mark on 17 donors, whose depths were 0.19 eV from measured ones on average (79% of the mean depth)."}, "values": {"host_band_gap_eV": 8.38, "stable_charges": [1, 0, -1], "transition_levels": [{"charges": "+1/0", "above_valence_band_eV": 6.55, "below_conduction_band_eV": 1.83}, {"charges": "0/-1", "above_valence_band_eV": 7.4, "below_conduction_band_eV": 0.98}], "capture_of_a_carrier": {"charge_before": 0, "captures": "hole", "zero_phonon_line_eV": 6.55, "relaxation_energy_eV": 1.38, "mean_phonon_energy_meV": 92, "huang_rhys_factor": 15.1, "classical_barrier_to_nonradiative_capture_eV": 4.83, "emission_peak_if_radiative_eV": 5.17, "emission_width_at_300_K_eV": 0.86}}}}, "formation_energy_from_the_elements_in_mid_gap": {"about": "The guest comes from its element at 0 K, and any atom that it replaces returns to its own, so no compound limits their chemical potentials. The Fermi level is in the middle of HSE06's gap, and each method has its own lowest charge there. The elements have r²SCAN's structures and magnetic orders in each method, but for weak moments and moves worth under 0.05 eV, and any change that r²SCAN found in a larger supercell is added in each. Unless it's noted otherwise, the r²SCAN and rev-vdW-DF2 values are VASP's, shifted by our DFT code's difference from it on single points in r²SCAN. The HSE06 value comes from the same code and supercells as its levels, with no dispersion forces. The rev-vdW-DF2 value comes from single points in VASP on r²SCAN's structures and spins, at each charge within 0.5 eV of the lowest in r²SCAN. HSE06's and rev-vdW-DF2's formation energies haven't been checked against measurements. HSE06's value rests on elemental Nb, and a hybrid is poorly suited to a metal with partly filled d bands.", "r²SCAN": {"program": "VASP, shifted towards our DFT code", "charge": 1, "energy_eV": -3.86}, "HSE06": {"program": "our DFT code", "charge": 1, "energy_eV": -3.64, "by_charge_with_fermi_level_at_valence_band_top_eV": {"+1": -6.43, "−1": 3.67}}, "rev-vdW-DF2": {"program": "VASP, shifted towards our DFT code", "charge": 1, "energy_eV": -3.84}, "agreement": {"on_the_sign": "they agree", "spread_eV": 0.22, "spread_as_percent_of_the_mean_size": 6}}, "explaining_quantities": {"about": "These are for the first supercell, and the charges that came out stable, except those whose energy is only an estimate. Each functional relaxes from the last one's structure, and stops once it's predicted to gain under 8 meV more (16 in r²SCAN, after its first step), so distances may be a few hundredths of an Å off its own minimum, or still the last one's. One k-point can split bonds that should be equal, by as much as 6% for a soft centre in a narrow gap, and so a splitting of that size doesn't show a real distortion. A guest's move off its site may be false too. Orbitals are Kohn–Sham ones at the supercell's one k-point, which misses the band edges, and count from that functional's own valence-band top with no correction for the cell's charge, so they aren't transition levels. The nearest atoms needn't all be bonded.", "host_band_edges_on_r²SCAN's_structure_with_the_mean_potentials_aligned": {"r²SCAN": {"valence_band_top_eV": 0.0, "conduction_band_bottom_eV": 4.24}, "HSE06": {"valence_band_top_eV": -0.88, "conduction_band_bottom_eV": 4.61}}, "host_static_permittivity_in_r²SCAN_principal_values": [5.9, 5.9, 6.0], "r²SCAN": {"moments_and_shares": "within VASP's atomic spheres", "nearest_atoms_of_the_replaced_atom_Å": {"O": [1.76, 1.76, 1.77, 1.77]}, "by_charge": {"+1": {"nearest_atoms_Å": {"O": [1.85, 1.85, 1.85, 1.85]}, "guest_off_its_site_Å": 0.06, "largest_move_of_a_host_atom_Å": 0.19, "the_cell's_moment_μB": 0, "highest_filled_orbital": {"eV": 0.02, "percent_on_the_guest": 0}, "lowest_empty_orbital": {"eV": 4.5, "percent_on_the_guest": 8}}, "0": {"nearest_atoms_Å": {"O": [1.92, 1.92, 1.92, 1.93]}, "guest_off_its_site_Å": 0.05, "largest_move_of_a_host_atom_Å": 0.22, "percent_of_the_trapped_carrier_on_the_guest": 76}, "-1": {"nearest_atoms_Å": {"O": [1.88, 1.89, 1.9, 1.91, 2.05]}, "guest_off_its_site_Å": 0.13, "largest_move_of_a_host_atom_Å": 1.66, "the_cell's_moment_μB": 0, "highest_filled_orbital": {"eV": 1.43, "percent_on_the_guest": 2}, "lowest_empty_orbital": {"eV": 4.64, "percent_on_the_guest": 1}}}}, "HSE06": {"moments_and_shares": "Hirshfeld's and Voronoi's, in our DFT code", "nearest_atoms_of_the_replaced_atom_Å": {"O": [1.74, 1.74, 1.74, 1.74]}, "by_charge": {"+1": {"nearest_atoms_Å": {"O": [1.83, 1.83, 1.83, 1.83]}, "guest_off_its_site_Å": 0.06, "largest_move_of_a_host_atom_Å": 0.19, "the_cell's_moment_μB": 0, "highest_filled_orbital": {"eV": -0.04, "percent_on_the_guest": 0}, "lowest_empty_orbital": {"eV": 6.04, "percent_on_the_guest": 14}}, "-1": {"nearest_atoms_Å": {"O": [1.88, 1.88, 1.89, 1.93, 1.96]}, "guest_off_its_site_Å": 0.21, "largest_move_of_a_host_atom_Å": 1.56, "the_cell's_moment_μB": 0, "highest_filled_orbital": {"percent_on_the_guest": 2}, "lowest_empty_orbital": {"eV": 6.24, "percent_on_the_guest": 1}}}}, "DD-RSH-CAM": {"moments_and_shares": "Hirshfeld's and Voronoi's, in our DFT code", "nearest_atoms_of_the_replaced_atom_Å": {"O": [1.71, 1.71, 1.72, 1.72]}, "by_charge": {"+1": {"nearest_atoms_Å": {"O": [1.81, 1.81, 1.81, 1.81]}, "guest_off_its_site_Å": 0.06, "largest_move_of_a_host_atom_Å": 0.18, "the_cell's_moment_μB": 0, "highest_filled_orbital": {"eV": -0.07, "percent_on_the_guest": 0}, "lowest_empty_orbital": {"eV": 8.78, "percent_on_the_guest": 43}}, "0": {"nearest_atoms_Å": {"O": [1.89, 1.89, 1.89, 1.89]}, "guest_off_its_site_Å": 0.05, "largest_move_of_a_host_atom_Å": 0.28, "the_cell's_moment_μB": 1, "moment_on_the_guest_μB": 0.79, "highest_filled_orbital": {"eV": 4.93, "percent_on_the_guest": 64}, "lowest_empty_orbital": {"eV": 8.98, "percent_on_the_guest": 1}}, "-1": {"nearest_atoms_Å": {"O": [1.86, 1.87, 1.87, 1.91, 1.94]}, "guest_off_its_site_Å": 0.21, "largest_move_of_a_host_atom_Å": 1.62, "the_cell's_moment_μB": 0, "highest_filled_orbital": {"eV": 2.73, "percent_on_the_guest": 2}, "lowest_empty_orbital": {"eV": 9.07, "percent_on_the_guest": 1}}}}}, "structure": {"host": {"relaxed_in": "r²SCAN", "relaxed_by": "our DFT code", "cell": {"a": 4.988, "c": 5.674}, "sites": [["Ge", "3a", 0.4511, 0, "1/3"], ["O", "6c", 0.093, 0.6968, 0.4232]], "starting_structure": "a measured one from the Crystallography Open Database"}, "defect_in_r²SCAN": {"supercell_vectors_Å": [[-4.988, -8.639, 0.0], [-9.975, 0.0, 0.0], [0.0, 0.0, -11.349]], "the_16_nearest_atoms_from_the_guest_by_charge_Å": {"+1": [["O", -1.03, 1.4, -0.63], ["O", 1.1, -0.47, -1.41], ["O", 1.1, 0.47, 1.41], ["O", -1.04, -1.39, 0.64], ["O", -1.57, -1.7, -2.33], ["O", -1.57, 1.7, 2.33], ["Ge", 1.78, -2.02, -1.96], ["Ge", 1.78, 2.03, 1.96], ["Ge", -0.84, 2.53, -2.02], ["Ge", -0.84, -2.52, 2.03], ["O", 1.52, -2.96, -0.49], ["O", 1.51, 2.98, 0.49], ["O", 0.87, -2.63, 2.4], ["O", 0.87, 2.64, -2.39], ["O", -1.63, 1.75, -3.37], ["O", -3.88, -0.36, -1.39]], "0": [["O", 1.19, -0.31, -1.47], ["O", 1.19, 0.33, 1.47], ["O", -1.16, -1.41, 0.59], ["O", -1.15, 1.44, -0.57], ["Ge", 1.77, -1.9, -1.95], ["Ge", 1.76, 1.92, 1.95], ["O", -1.58, -1.7, -2.32], ["Ge", -0.89, -2.47, 1.97], ["Ge", -0.89, 2.49, -1.95], ["O", 1.51, -2.88, -0.49], ["O", -1.58, 1.73, 2.34], ["O", 1.51, 2.92, 0.51], ["O", 0.82, -2.63, 2.38], ["O", 0.82, 2.66, -2.37], ["O", -3.88, -0.38, -1.38], ["O", -3.89, 0.41, 1.4]], "-1": [["O", -1.06, 1.35, -0.78], ["O", 1.13, 0.59, 1.4], ["O", 1.29, -0.27, -1.36], ["O", -1.37, -0.77, 1.09], ["O", 0.19, -2.03, -0.14], ["Ge", -0.68, -2.3, 1.74], ["Ge", 1.61, -2.06, -1.47], ["O", -1.68, -1.48, -2.39], ["O", -1.51, 1.96, 2.25], ["Ge", -0.78, 2.56, -2.04], ["Ge", 1.81, 2.12, 1.92], ["O", 1.55, 3.12, 0.49], ["O", 1.0, -2.52, 2.33], ["O", 0.94, 2.67, -2.42], ["O", 0.83, -2.65, -2.99], ["O", -3.88, 0.66, 1.36]]}}}, "notes": {"on all the methods": ["Charges from +1 to −1 were calculated, in a supercell of 72 atoms whose images lie 10.0 Å apart. There, at one mean-value k-point, away from Γ, VASP relaxed 29 defect structures with PBEsol, and then, with r²SCAN, the best at each charge that the defect held. A relaxation stops, often at its first step in the second functional, once it is predicted to gain under 4 meV more in the first or 8 meV in the second (16 after its first step), and that gain is counted. One that runs out of steps may have up to 50 meV left. The size correction (after Kumagai and Oba) uses a static permittivity of 5.9 to 6.0 by axis. Of the structures in PBEsol, 16 began from random distortions, at charges of +1 and −1, and eleven of these came to no usable end. Where PBEsol left other forms near the best there, the lowest few were relaxed in r²SCAN too. Last, two in PBEsol began from the best structure of a nearby charge. That stage found no clearly lower state that is counted.", "Only the nearest neighbours are listed, so longer bonds may be left out.", "Every value leaves out spin–orbit coupling, which in r²SCAN hardly changes the host's gap.", "The host was relaxed with its symmetry kept. On a coarser k-mesh that both codes took, VASP's gap with the supercell's PAW files differs from our DFT code's in HSE06 by −0.032 eV (−0.6%), and in DD-RSH-CAM by −0.039 eV (−0.5%).", "DD-RSH-CAM's share of exact exchange comes from the electronic permittivity in r²SCAN, and wasn't made self-consistent. Fitted to the screening in the random-phase approximation on r²SCAN's bands, its inverse range is 1.37 Å⁻¹.", "The search can still miss a lower structure. In 91 settled defects of a random sample, twelve further random starting structures at each charge that they held lowered the least energy at some Fermi level by over 0.1 eV in 11, in r²SCAN's first supercell. The median of those falls was 0.4 eV (17% of the gap), and the largest 1.9 eV. Counting unstable charges too, 27 of 424 states fell by over 0.1 eV. This record's values include no such further random structures.", "To scale any error here, 0.1 eV is 1.8% of this crystal's gap in HSE06. The tests and other runs of ours that the methods' notes cite mostly used earlier builds of the programs."], "on r²SCAN": ["Aligned by the mean electrostatic potential, HSE06's valence-band top lies 0.88 eV below r²SCAN's, and its conduction-band bottom 0.37 eV above r²SCAN's, whose gap is 4.24 eV with the supercell's settings. Unless it is said below, a deep level stays put while those edges move, so its depth changes by that edge's shift.", "With r²SCAN, VASP also relaxed the states that are stable or nearly so in a larger supercell, of 162 atoms whose images lie 14.3 Å apart, and corrected them likewise. That changed their energies by 0.00 eV at +1, −0.02 eV at 0 with the electron trapped and +0.04 eV at −1. The results include those changes, while the structures and the relaxation that follows a capture are the first cell's. Any other charge takes the change of the nearest one that was repeated without a trapped carrier. Counting from the valence-band top, the first cell alone gave (+1/0) at 4.62 eV; (0/−1) unsettled at 5.01 eV.", "At the level (+1/0) the electron is localised on a single Nb (one with 4 O neighbours). Its energy is taken from the orbital that it fills, in the distorted cell with that orbital empty, since r²SCAN would spread it out, and moves with the conduction-band bottom from r²SCAN to HSE06. The level (0/−1) isn't settled, since if the localised electron comes out too deep, it comes out too near the conduction band. The crossing (+1/−1) doesn't depend on that, and lies 4.84 eV above the valence-band top.", "At a charge of +1, it has 4 O at 1.85 Å, where Ge had 4 O at 1.75 Å. At a charge of −1, it has 5 O at 1.88 to 2.05 Å, where Ge had 4 O at 1.75 Å, and one O atom has moved 1.7 Å towards the defect's site. At a charge of 0 the defect has the localised electron. 76% of its orbital is on one Nb. The Nb's 4 bonds to O, of 1.85 Å, lengthen by 0.07 Å.", "At a charge of 0 the defect can capture a hole from the valence-band top, which frees 4.60 eV. The atoms then move, by 2.7 amu^½ Å in mass-weighted distance, and give 1.07 eV to phonons, so the emission peaks at 3.53 eV. Of that relaxation, 0.35 eV is the correction for the cell's size, mostly for the ions' polarisation beyond it. The motion and its forces are only those within the cell. By the forces that set off that motion, the phonons' mean energy is 88 meV, and so the Huang–Rhys factor is 12. That makes the band 0.72 eV wide at half its height in the cold, and 0.75 eV at 300 K. The two states' parabolas cross 2.9 eV up, which is the classical barrier to capture without light. Any error in HSE06's gap passes into these energies. Stiff modes rule the phonons' mean energy, so the Huang–Rhys factor is a lower bound. This isn't the light of a transition within Nb's own d or f shells, which wasn't calculated. The hole is taken from its band's edge, though by this method it first traps itself in this crystal, by 0.81 eV, which would lower the zero-phonon line by as much. In our tests of an earlier version of this method in GaN, emission peaks were 0.15 to 0.9 eV too low, or 4 to 26% of its gap.", "Where Nb has a partly filled d or f shell, its levels are less sure, since r²SCAN misplaces such a shell. At a charge of −1 the extra electrons spread widely from each of the search's usual starting structures that settled in PBEsol, whose conduction band lies too low. So four distorted starting structures were relaxed again at a k-point where that band lies 0.94 eV higher. The lowest structure that kept those electrons localised was relaxed in r²SCAN at the usual k-point, and kept them there too.", "These numbers aren't settled, and are only for information. Counted from the valence-band top, the runs put the level (0/−1) at 5.07 eV.", "O₂ is taken as no richer than at 1000 K and 1 bar, and all else is at 0 K. With the Fermi level less than 3.09 eV above the valence-band top its energy is below zero, so it would form until it had pushed the Fermi level back.", "The charge 0 is stable by only 0.24 eV, which is within this method's error, so it may not be stable at all. HSE06 often makes so wide a gap too narrow, by a few tenths of an eV or, in the widest, by over 2 eV, so levels may lie further from one edge or both than is given, and one just inside the true gap may be missed. The edges' error also passes into the formation energies of charged states, and of those with a shallow or localised carrier.", "The chemical potentials rest on energies at 0 K in r²SCAN, by our DFT code, of the elements, the host and any competing phases, each relaxed within its symmetry and searched for lower magnetic states in small cells. Those phases were picked from lists of known and predicted crystals by earlier calculations and learned potentials' estimates, so one may have been missed. Unmeasured cells that seem to be only the host with a little of the guest weren't counted."], "on HSE06": ["Our DFT code then relaxed the perfect cell and four of the defect's structures in HSE06, on the same lattice. The perfect cell's atoms moved by up to 0.06 Å, which gained 0.86 eV, and the defect's structures were given the same moves beforehand. The valence-band top and the gap of 5.58 eV are HSE06's by our DFT code for the crystal's own cell, whose atoms were relaxed likewise, but on a k-mesh and with its symmetry kept. That widened the gap by 0.10 eV.", "At each structure's end our DFT code searched for a lower electronic state, with the net spin free. The atoms were held in that search, so it can miss a state that is lower only once they have moved. For the states that count it found none more than 0.03 eV lower.", "At a charge of −1 the defect was also relaxed from the structure and spin that it has in DD-RSH-CAM, which gave the state that counts, whose gain on relaxing is from there.", "With r²SCAN, VASP also relaxed the states that are stable or nearly so in a larger supercell, of 162 atoms whose images lie 14.3 Å apart, and corrected them likewise. That changed their energies by 0.00 eV at +1, −0.02 eV at 0 and +0.04 eV at −1. HSE06 wasn't run in that cell, and its energies at those charges are given the same changes. Any other charge takes the change of the nearest one that was repeated without a trapped carrier. Where its own electron is spread and not trapped, that state takes the change of the one without it.", "As the Fermi level rises through the gap, the defect's charge goes from +1 to −1. (+1/−1) lies 5.05 eV above the valence-band top and 0.53 eV below the conduction-band bottom. It takes more than one electron at once, but there the charge 0 lies 0.03 eV higher, so near that a negative U isn't shown.", "Counting from the valence-band top, the study from r²SCAN's energies, in HSE06's gap of 5.49 eV on r²SCAN's structure, has (+1/0) at 4.60 eV; (0/−1) unsettled at 5.07 eV. That study's energy at a charge of 0 isn't plain r²SCAN's, whose self-interaction tends to spread a carrier. The trapped electron's energy is taken from its orbital, as calculated in the same structure without that carrier.", "At a charge of +1, it has 4 O at 1.83 Å, where Ge had 4 O at 1.72 Å. At a charge of −1, it has 5 O at 1.88 to 1.96 Å, where Ge had 4 O at 1.72 Å, and one O atom has moved 1.6 Å towards the defect's site.", "The defect's own relaxation in HSE06 gained 0.01 eV at +1, 0.07 eV at 0 and 0.08 eV at −1. With self-interaction taken out, the study in r²SCAN traps an electron 0.88 eV from the conduction-band bottom, at a charge of 0. Methods can differ by half an eV or more on such a carrier, even on one structure.", "The following capture's numbers are only for information, and aren't settled, since one of its two states isn't counted as stable. At a charge of −1 the defect can capture a hole from the valence-band top, which frees 5.03 eV. Of that relaxation, 0.28 eV is the correction for the cell's size, mostly for the ions' polarisation beyond it. The motion and its forces are only those within the cell. Any error in HSE06's gap passes into these energies. So this capture's relaxation may include a step from one well to another, which one pair of parabolas doesn't describe, and no phonon energy, Huang–Rhys factor, barrier or width is given. This capture is at the level (0/−1), 5.03 eV above the valence-band top and 0.56 eV below the conduction-band bottom. That isn't among the levels above, since the state at a charge of 0 misses being stable by 0.03 eV where it comes nearest. In that state, with one unpaired electron and 78% of the atoms' spin on one Nb, it has 4 O at 1.91 Å, where Ge had 4 O at 1.72 Å.", "Where Nb has a partly filled d or f shell, its levels are less sure, since its starting structures and spins come from semilocal functionals, and a hybrid too can misplace such a shell. At a charge of −1 the extra electrons spread widely from each of the search's usual starting structures that settled in PBEsol, whose conduction band lies too low. So four distorted starting structures were relaxed again at a k-point where that band lies 0.94 eV higher. The lowest structure that kept those electrons localised was relaxed in r²SCAN at the usual k-point, and kept them there too.", "HSE06 often makes so wide a gap too narrow, by a few tenths of an eV or, in the widest, by over 2 eV, so levels may lie further from one edge or both than is given, and one just inside the true gap may be missed."], "on DD-RSH-CAM": ["Our DFT code then relaxed the perfect cell and four of the defect's structures in DD-RSH-CAM, on the same lattice. The perfect cell's atoms moved by up to 0.12 Å, which gained 3.44 eV, and the defect's structures were given the same moves beforehand. The valence-band top and the gap of 8.38 eV are DD-RSH-CAM's by our DFT code for the crystal's own cell, whose atoms were relaxed likewise, but on a k-mesh and with its symmetry kept. That widened the gap by 0.43 eV. DD-RSH-CAM's share of exact exchange falls from 100% at short range to 34% at long range, which is the inverse of the crystal's electronic permittivity, and is half way between at 0.3 Å.", "At each structure's end our DFT code searched for a lower electronic state, with the net spin free. The atoms were held in that search, so it can miss a state that is lower only once they have moved. For the states that count it found none more than 0.03 eV lower.", "At a charge of −1 the defect was also relaxed from the structure and spin that it has in HSE06, which gave no clearly lower state that it holds tightly.", "With r²SCAN, VASP also relaxed the states that are stable or nearly so in a larger supercell, of 162 atoms whose images lie 14.3 Å apart, and corrected them likewise. That changed their energies by 0.00 eV at +1, −0.02 eV at 0 and +0.04 eV at −1. DD-RSH-CAM wasn't run in that cell, and its energies at those charges are given the same changes. Any other charge takes the change of the nearest one that was repeated without a trapped carrier. Where its own electron is spread and not trapped, that state takes the change of the one without it.", "As the Fermi level rises through the gap, the defect's charge goes from +1 to 0, then −1. (+1/0) lies 6.55 eV above the valence-band top and 1.83 eV below the conduction-band bottom. (0/−1) lies 7.40 eV above the valence-band top and 0.98 eV below the conduction-band bottom.", "Counting from the valence-band top, the study from r²SCAN's energies, in HSE06's gap of 5.5 eV, has (+1/0) at 4.60 eV; (0/−1) unsettled at 5.07 eV. That puts (+1/0) 0.88 eV below HSE06's conduction-band bottom. That study's energy at a charge of 0 isn't plain r²SCAN's, whose self-interaction tends to spread a carrier. The trapped electron's energy is taken from its orbital, as calculated in the same structure without that carrier.", "At a charge of +1, it has 4 O at 1.81 Å, where Ge had 4 O at 1.70 Å. At a charge of 0, with one unpaired electron and 79% of the atoms' spin on one Nb, it has 4 O at 1.89 Å, where Ge had 4 O at 1.70 Å. At a charge of −1, it has 5 O at 1.86 to 1.94 Å, where Ge had 4 O at 1.70 Å, and one O atom has moved 1.6 Å towards the defect's site.", "The defect's own relaxation in DD-RSH-CAM gained 0.03 eV at +1, 0.13 eV at 0 and 0.43 eV at −1. With self-interaction taken out, the study in r²SCAN traps an electron 0.88 eV from the conduction-band bottom, at a charge of 0. Methods can differ by half an eV or more on such a carrier, even on one structure.", "At a charge of 0 the defect can capture a hole from the valence-band top, which frees 6.55 eV. The atoms then move, by 3.2 amu^½ Å in mass-weighted distance, and give 1.38 eV to phonons, so the emission peaks at 5.17 eV. Of that relaxation, 0.37 eV is the correction for the cell's size, mostly for the ions' polarisation beyond it. The motion and its forces are only those within the cell. By the forces that set off that motion, the phonons' mean energy is 92 meV, and so the Huang–Rhys factor is 15. That makes the band 0.84 eV wide at half its height in the cold, and 0.86 eV at 300 K. The two states' parabolas cross 4.8 eV up, which is the classical barrier to capture without light. Any error in DD-RSH-CAM's gap passes into these energies. Stiff modes rule the phonons' mean energy, so the Huang–Rhys factor is a lower bound. This isn't the light of a transition within Nb's own d or f shells, which wasn't calculated. This hybrid's light, as it's calculated here, wasn't checked against measurement.", "Where Nb has a partly filled d or f shell, its levels are less sure, since its starting structures and spins come from semilocal functionals, and a hybrid too can misplace such a shell. At a charge of −1 the extra electrons spread widely from each of the search's usual starting structures that settled in PBEsol, whose conduction band lies too low. So four distorted starting structures were relaxed again at a k-point where that band lies 0.94 eV higher. The lowest structure that kept those electrons localised was relaxed in r²SCAN at the usual k-point, and kept them there too.", "In our tests on oxides of Zn, Cd or main-group metals, DD-RSH-CAM's gap was usually wider than the measured one, in nine of them by 0.7 eV on average. So this gap may be too wide, and levels may lie nearer one edge or both than is given."]}, "run_times": ["HSE06 single point, with a search for lower states, in our DFT code, 2 runs (72 atoms): 205 to 638 s each on 8 vCPUs (AMD EPYC, Intel Xeon).", "HSE06 relaxation, with a search for lower states, in our DFT code, 5 runs (72 atoms): 194 to 1,501 s each on 8 vCPUs (AMD EPYC, Intel Xeon).", "HSE06 band edges of the host in our DFT code (9 atoms): 13 s on 16 vCPUs (AMD EPYC).", "HSE06 relaxation of the host's own cell in our DFT code (9 atoms): 27 s on 8 vCPUs (AMD EPYC).", "HSE06 band edges of the host in our DFT code (9 atoms): 71 s on 8 vCPUs (Intel Xeon).", "DD-RSH-CAM single point, with a search for lower states, in our DFT code, 2 runs (72 atoms): 234 to 363 s each on 8 vCPUs (AMD EPYC).", "DD-RSH-CAM relaxation, with a search for lower states, in our DFT code, 6 runs (72 atoms): 320 to 3,129 s each on 8 vCPUs (AMD EPYC, Intel Xeon).", "DD-RSH-CAM band edges of the host in our DFT code (9 atoms): 24 s on 16 vCPUs (AMD EPYC).", "DD-RSH-CAM relaxation of the host's own cell in our DFT code (9 atoms): 123 s on 8 vCPUs (Intel Xeon).", "DD-RSH-CAM band edges of the host in our DFT code (9 atoms): 52 s on 8 vCPUs (Intel Xeon).", "HSE06 single point of a reference in our DFT code, 2 runs (1 to 2 atoms): 20 s each on 8 vCPUs (AMD EPYC).", "r²SCAN single point, with a search for lower states, in our DFT code, 4 runs (72 atoms): 39 to 57 s each on 8 vCPUs (AMD EPYC, Intel Xeon).", "r²SCAN single point of a reference in our DFT code, 2 runs (1 to 2 atoms): 4 to 5 s each on 8 vCPUs (AMD EPYC)."]}